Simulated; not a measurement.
{"formula": "RbPuV2O8", "space_group": "C2/m", "property": "electric field gradients and quadrupole couplings", "method": {"name": "r²SCAN+U (U = 1 eV on Pu and 1 eV on V)", "program": "dft", "known_error": "In our tests on 74 crystals, none a known magnet or with a U, 83 quadrupole couplings lay typically 10% from the measured ones, but small ones can be far off, and in four salts with nearly degenerate d orbitals Fe's Mössbauer splittings were mostly 1.6 to 3 times too large."}, "notes": ["The gradients are for atoms at rest. Vzz is the tensor's principal value of largest size. A coupling is the size of eQVzz/h, for the isotope's tabulated quadrupole moment Q (Stone, IAEA, INDC(NDS)-0833, 2021). A site's number counts its element's sites in the structure's order.", "Spin–orbit coupling is left out, which can move the gradients at and beside Pu. In our tests it moved some heavy elements' by next to nothing, and Bi's in Bi₂Se₃ by over half.", "The gradients are those of the magnetic state, whose order, uneven filling of the orbitals or slight distortion can give a site a gradient or an asymmetry that the structure's symmetry forbids. Where it makes a site's atoms differ, the largest is given. An NQR line leaves out the hyperfine field of that order, which would split it.", "The remaining notes are on the crystal's structure and ground state.", "r²SCAN+U can choose the wrong magnetic order, or give one to a crystal that really has none."], "caution": "The crystal's structure or ground state is in some doubt; see the notes after the results.", "values": {"sites": {"Rb": {"Vzz_1e21_V_per_m2": -3.38, "asymmetry": 0.21, "isotope": "87Rb", "quadrupole_coupling_size_MHz": 10.9, "highest_NQR_line_MHz": 5.5}, "Pu": {"Vzz_1e21_V_per_m2": null}, "V": {"Vzz_1e21_V_per_m2": -2.93, "asymmetry": 0.63, "Vzz_axis": "towards a neighbouring O", "isotope": "51V", "quadrupole_coupling_size_MHz": 3.68, "highest_NQR_line_MHz": 0.756}, "O1": {"Vzz_1e21_V_per_m2": 3.88, "asymmetry": 0.21, "isotope": "17O", "quadrupole_coupling_size_MHz": 2.4, "highest_NQR_line_MHz": 0.713}, "O2": {"Vzz_1e21_V_per_m2": 0.42, "asymmetry": 0.27, "isotope": "17O", "quadrupole_coupling_size_MHz": 0.262, "highest_NQR_line_MHz": 0.077}, "O3": {"Vzz_1e21_V_per_m2": 4.21, "asymmetry": 0.49, "isotope": "17O", "quadrupole_coupling_size_MHz": 2.61, "highest_NQR_line_MHz": 0.749}}}, "structure": {"cell": {"a": 9.208, "b": 5.855, "c": 8.218, "beta": 93.58}, "sites": [["Rb", "2a", 0, 0, 0], ["Pu", "2c", 0, 0, 0.5], ["V", "4i", 0.3698, 0, 0.7088], ["O", "4i", 0.2268, 0, 0.5614], ["O", "4i", 0.3129, 0, 0.8905], ["O", "8j", 0.0265, 0.2519, 0.317]], "relaxed_in": "r²SCAN+U (U = 1 eV on Pu and 1 eV on V)", "starting_structure": "a calculated one from the Alexandria database"}, "ground_state": {"method": "r²SCAN+U", "program": "dft", "energy_above_hull_meV_per_atom": 48, "magnetic_order": "ferromagnetic", "kind_of_order_is_decided_in_this_method": false}, "notes_on_the_results": {"notes": ["In 10²¹ V/m², Vzz comes out as −7.69 (asymmetry 0.59) at Pu. That isn't given as a value, since the f shell may be partly filled, and this calculation can't be relied on for which of its orbitals are filled.", "By Löwdin's projections, V's d orbitals hold 3.25 electrons, and dxy + dx²−y² − (dxz + dyz)/2 − dz² is −0.23, with z along the axis of Vzz. These counts move charge from anions to cations, so they compare only between sites with like neighbours, and to about 0.03 electron. A positive imbalance makes Vzz more positive, but uneven p orbitals, which aren't counted, often outweigh it.", "The remaining notes are on the crystal's structure and ground state.", "The ground state's moments on plutonium are the spins alone, without the orbital moments that spin–orbit coupling brings. The real moments on plutonium, and their order, may be quite different, or they may vanish.", "The magnetic order is undecided, since the lowest states are too close to rank with confidence.", "The electrons with a U may settle in several states, and this is the lowest that a search found in this cell."]}, "run_times": {"this_property": ["r²SCAN+U single point with electric field gradients (12 atoms, 196 k-points, spin-polarised): 27 s on 16 vCPUs (Intel Xeon).", "r²SCAN+U single point (12 atoms, 196 k-points, spin-polarised): 22 s on 16 vCPUs (AMD EPYC).", "Together these used 13 vCPU-minutes."]}}